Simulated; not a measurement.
{"formula": "PdS2", "space_group": "P-3m1", "property": "optical response and colour of a metal", "method": {"name": "r²SCAN+rVV10", "program": "dft", "known_error": "In our tests on 21 metals, its reflectance near 633 nm missed the measured one by 4 percentage points in the median, but by 19 to 28 in copper, TiN and AuAl₂, and in an earlier test by 38 in VN."}, "notes": ["The spectrum is that of independent particles, without local fields or spin–orbit coupling. The free electrons' damping isn't calculated, but taken as 0.1 eV. The transitions between bands are smeared by 0.1 eV, and their lifetimes, which would smooth peaks and dips, are left out.", "A reflectance is a flat surface's at normal incidence, and the colour is that of its mirror reflection in daylight. They and ε are means over polarisations. The film is free-standing and has that mean ε, and the sunlight is AM1.5G. The sphere is far smaller than the wavelength, and a value for a range is a mean over photon energy. The dip is the lowest clear local minimum from 390 to 750 nm, and its place is only rough.", "Local fields would change ε most for light polarised perpendicular to its layers.", "The lowest plasmon is taken as the first energy at which ε₁ rises through zero with an ε₂ under 2, or under 5 if that zero is sharp. The strongest peak of energy loss can lie far higher."], "caution": "The crystal's structure or ground state is in some doubt; see the notes after the results.", "structure": {"cell": {"a": 3.557, "c": 4.804}, "sites": [["Pd", "1a", 0, 0, 0], ["S", "2d", "1/3", "2/3", 0.2564]], "relaxed_in": "r²SCAN+rVV10", "starting_structure": "a calculated one from the Open Quantum Materials Database"}, "values": {"unscreened_plasma_energy_of_free_electrons_eV": 2.35, "polarisation_of_plasmon_and_onset": "along c", "lowest_plasmon_eV": 4.24, "interband_onset_eV": null, "width_of_clear_window_above_plasmon_eV": 0.0, "reflectance_percent": {"450 nm": 63, "550 nm": 58, "633 nm": 56, "650 nm": 55}, "permittivity_at_633_nm": {"ε1": 4.1, "ε2": 27}, "dip_in_reflectance": {"wavelength_nm": 700, "reflectance_percent": 54}, "interband_ε2": {"0.5 eV": 6.9, "0.75 eV": 22, "1 eV": 44, "1.25 eV": 49, "1.5 eV": 30, "2 eV": 27, "3 eV": 13, "5 eV": 4.4}, "colour_CIELAB": {"L*": 81, "a*": 0, "b*": -4, "C*": 4}, "sunlight_absorbed_by_an_opaque_piece_percent": 41, "daylight_through_a_10_nm_film_percent": 16, "width_of_hyperbolic_range_eV": 0.0, "absorption_of_a_small_sphere_in_water_um2_per_um3": {"400 to 700 nm": 12, "700 to 1350 nm": 3.9}, "mean_interband_ε2_from_800_to_2500_nm": 33}, "ground_state": {"method": "r²SCAN+rVV10", "program": "dft", "energy_above_hull_meV_per_atom": 93, "magnetic_order": "none"}, "notes_on_the_results": {"notes": ["The plasmon is given for light polarised along c, since no other principal axis has a lower one. That polarisation's ε₁ first rises through zero at 0.39 eV, but with an ε₂ of 20 that is too damped to count as a plasmon. The lowest zero that is sharp, or has little loss, is the plasmon at 4.24 eV. By axis, the lowest plasmons are: 6.00 eV (a zero at 0.34 eV is too damped) across c and 4.24 eV (a zero at 0.39 eV is too damped) along c.", "Up to 8 eV, the mean ε₂ of the transitions between bands has local peaks of 54 at 1.2 eV and 6.3 at 4.7 eV. For light polarised along c, the ε₂ of the transitions between bands is already over 1 at 0.3 eV, the lowest energy that is looked at, so no onset is given. It is over 1 at the plasmon, so no clear window, in which it would stay under 1, opens there.", "At 633 nm, by axis, ε is 1.5 + 31i across c and 9.2 + 19i along c. Depending on the polarisation, it reflects 60% across c and 48% along c, a contrast of 12 points.", "The absorption of a small sphere of it in water has no strong, clear peak between 0.5 and 5 eV, but rises to 129 μm² per μm³ by 5 eV. The sphere's plasmon needs ε₁ near −3.5 and a small ε₂.", "From 4.24 eV to 4.80 eV, ε₁ is negative for one polarisation and positive for another, and that is the widest of several such stretches. But to count as hyperbolic it has to be larger in size than ε₂ in both, and no such range is 0.05 eV wide. Within that stretch it comes nearest at 4.44 eV, where ε is −3.3 + 4.3i across c and 3.1 + 2.9i along c.", "The remaining notes are on the crystal's structure and ground state.", "The crystal lies 93 meV per atom above another structure of this formula, a measured one (COD 2310589) in space group Pbca."]}, "run_times": {"this_property": ["r²SCAN+rVV10 single point with independent-particle optics (3 atoms, 1,152 k-points, 39 bands, k·p interpolation between the k-points): 36 s on 4 vCPUs (Intel Xeon)."]}}